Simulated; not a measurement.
{"formula": "Rh2AuSi4", "space_group": "R-3m", "property": "optical response and colour of a metal", "method": {"name": "r²SCAN", "program": "dft", "known_error": "In our tests on 21 metals, its reflectance near 633 nm missed the measured one by 4 percentage points in the median, but by 19 to 28 in copper, TiN and AuAl₂, and in an earlier test by 38 in VN."}, "notes": ["The spectrum is that of independent particles, without local fields or spin–orbit coupling. The free electrons' damping isn't calculated, but taken as 0.1 eV. The transitions between bands are smeared by 0.1 eV, and their lifetimes, which would smooth peaks and dips, are left out.", "A reflectance is a flat surface's at normal incidence, and the colour is that of its mirror reflection in daylight. They and ε are means over polarisations. The film is free-standing and has that mean ε, and the sunlight is AM1.5G. The sphere is far smaller than the wavelength, and a value for a range is a mean over photon energy.", "The lowest plasmon is taken as the first energy at which ε₁ rises through zero with an ε₂ under 2, or under 5 if that zero is sharp. The strongest peak of energy loss can lie far higher. Over 8 eV ε₁ often grazes zero, so the plasmon can be many eV wide, and another zero could have counted. Its energy hasn't been tested against measurement."], "values": {"unscreened_plasma_energy_of_free_electrons_eV": 6.33, "least_unscreened_plasma_energy_over_polarisations_eV": 4.42, "polarisation_of_plasmon_and_onset": "across c", "lowest_plasmon_eV": 18.91, "interband_onset_eV": null, "reflectance_percent": {"450 nm": 44, "550 nm": 43, "633 nm": 47, "650 nm": 48}, "permittivity_at_633_nm": {"ε1": -2.5, "ε2": 9.6}, "interband_ε2": {"0.5 eV": 42, "0.75 eV": 30, "1 eV": 19, "1.25 eV": 14, "1.5 eV": 13, "2 eV": 9.0, "3 eV": 11, "5 eV": 8.9}, "plasmonic_quality_−ε1/ε2_at_633_nm": 0.26, "colour_CIELAB": {"L*": 72, "a*": 1, "b*": 0, "C*": 1}, "sunlight_absorbed_by_an_opaque_piece_percent": 39, "daylight_through_a_10_nm_film_percent": 39, "width_of_hyperbolic_range_eV": 0.0, "absorption_of_a_small_sphere_in_water_um2_per_um3": {"400 to 700 nm": 18, "700 to 1350 nm": 7.7}, "mean_interband_ε2_from_800_to_2500_nm": 22}, "structure": {"cell": {"a": 3.811, "c": 26.169}, "sites": [["Rh", "6c", 0, 0, 0.1018], ["Au", "3a", 0, 0, 0], ["Si", "6c", 0, 0, 0.1939], ["Si", "6c", 0, 0, 0.3927]], "relaxed_in": "r²SCAN", "starting_structure": "a guess, made by putting other elements into a known structure and scaling its cell"}, "ground_state": {"method": "r²SCAN", "program": "dft", "energy_above_hull_meV_per_atom": 112, "magnetic_order": "none"}, "notes_on_the_results": {"notes": ["The free electrons' plasma energy is 6.33 eV (7.1 across c and 4.4 along c). The plasmon is given for light polarised across c, where the crystal conducts best. That polarisation's ε₁ first rises through zero at 3.62 eV, but with an ε₂ of 8.9 that is too damped to count as a plasmon. The lowest zero that is sharp, or has little loss, is the plasmon at 18.91 eV.", "Up to 8 eV, the mean ε₂ of the transitions between bands has a local peak of 11 at 3.2 eV. For light polarised across c, the ε₂ of the transitions between bands is already over 1 at 0.3 eV, the lowest energy that is looked at, so no onset is given. A clear window, in which it stays under 1 just above the plasmon, is looked for only where the plasmon lies under 5 eV.", "At 633 nm, by axis, ε is −5.7 + 12i across c and 3.9 + 5.6i along c. Depending on the polarisation, it reflects 57% across c and 25% along c, a contrast of 32 points.", "The absorption of a small sphere of it in water has no strong, clear peak between 0.5 and 5 eV, but rises to 45 μm² per μm³ by 5 eV. The sphere's plasmon needs ε₁ near −3.5 and a small ε₂.", "From 5.32 eV to 7.70 eV, ε₁ is negative for one polarisation and positive for another, and that is the widest of several such stretches. But to count as hyperbolic it has to be larger in size than ε₂ in both, and no such range is 0.05 eV wide. Within that stretch it comes nearest at 5.52 eV, where ε is 2.1 + 6.8i across c and −2.5 + 12i along c."]}, "run_times": {"this_property": ["r²SCAN single point with independent-particle optics (7 atoms, 675 k-points, 81 bands, k·p interpolation between the k-points): 38 s on 4 vCPUs (AMD EPYC)."]}}